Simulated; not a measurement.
{"formula": "CaMn(SO4)2", "space_group": "C2/m", "property": "band gap and magnetic moments under pressure", "method": {"name": "r²SCAN+U (U = 1.7 eV on Mn), from cells of slightly less and more volume with the shape and atoms relaxed, at 0 K", "program": "dft", "known_error": "In our tests of r²SCAN on nine mostly stiff crystals without moments, the gap's dE/d ln V was on average 1.0 eV from the measured one and its dE/dP 7 meV per GPa, though a soft crystal's error per GPa can be many times that, and those tests say nothing of a magnet's slopes."}, "notes": ["The remaining notes are on the crystal's structure and ground state.", "In our tests on oxides of divalent Mn or Ni, the gap in r²SCAN with a U was mostly too narrow, by up to 1.8 eV.", "r²SCAN+U can choose the wrong magnetic order, or give one to a crystal that really has none."], "values": {"gap_slope_with_pressure_meV_per_GPa": -30.6, "gap_slope_with_log_volume_eV": 1.66, "least_direct_gap_slope_with_log_volume_eV": 1.7, "log_moment_slope_with_log_volume": 0.02, "hydrostatic_bulk_modulus_GPa": 54.2}, "structure": {"cell": {"a": 8.132, "b": 5.306, "c": 7.2, "beta": 91.75}, "sites": [["Ca", "2a", 0, 0, 0], ["Mn", "2c", 0, 0, 0.5], ["S", "4i", 0.362, 0, 0.7372], ["O", "4i", 0.2527, 0, 0.5727], ["O", "4i", 0.2753, 0, 0.9131], ["O", "8j", 0.0311, 0.2706, 0.2666]], "relaxed_in": "r²SCAN+U (U = 1.7 eV on Mn)", "starting_structure": "a calculated one, made by putting other elements into a structure from the Materials Project or the Crystallography Open Database and relaxing it with the learned potential PET-OMat"}, "ground_state": {"method": "r²SCAN+U", "program": "dft", "energy_above_hull_meV_per_atom": 18, "band_gap_eV": 5.05, "magnetic_order": "antiferromagnetic"}, "notes_on_the_results": {"notes": ["With 2% less and more volume (steps of 0.02 in ln V), and the shape and atoms relaxed, in the same magnetic order, the pressure changes by +1.12 and −1.05 GPa, which is a bulk modulus of 54.2 GPa. Each 1% of volume changes a by 0.56%, b by 0.11% and c by 0.33%, and the angles too.", "The r²SCAN+U gap changes by −34 meV when squeezed and by +32 meV when stretched, so dE/d ln V is 1.66 eV and dE/dP is −30.6 meV per GPa.", "The least direct gap changes by −35 meV when squeezed and by +33 meV when stretched, so its dE/d ln V is 1.70 eV and its dE/dP is −31.3 meV per GPa.", "The integral of the spin density's size, which is 0.42 μB per atom, changes by −0.04% when squeezed and by +0.04% when stretched, so d ln m/d ln V is 0.02."]}, "run_times": {"this_property": ["r²SCAN+U relaxation in a fixed cell, 9 runs (24 atoms, 160 k-points, spin-polarised): from 34 s (2 steps) to 66 s (5 steps) on 16 vCPUs (AMD EPYC), summing to 8.3 min.", "r²SCAN+U single point with band energies, 3 runs (24 atoms, 160 k-points, bands at 87 k-points, spin-polarised): 38 to 51 s each on 16 vCPUs (AMD EPYC), summing to 2.2 min.", "Together these used 2.8 vCPU-hours."]}}